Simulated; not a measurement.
{"formula": "Ba2Zn4GaSi3", "space_group": "P-4m2", "property": "pair of antisites", "of": {"defect": "Si and Zn on each other's sites", "charge": 0}, "method": {"name": "r²SCAN supercell, relaxed in a fixed cell", "program": "dft", "known_error": "It wasn't checked against measurement; in our tests larger cells changed it by up to 0.52 eV, and may change it by more where the two atoms aren't neighbours or leave their sites."}, "notes": ["Two nearby atoms of unlike elements, from among Ba, Ga, Si and Zn, were exchanged in a supercell of 50 atoms that repeats every 9.9 Å, and all atoms were relaxed in the fixed cell.", "An element's sites are numbered in the order in which the structure lists them."], "structure": {"cell": {"a": 4.416, "c": 10.658}, "sites": [["Ba", "2g", 0, 0.5, 0.2448], ["Zn", "1a", 0, 0, 0], ["Zn", "1b", 0.5, 0.5, 0], ["Zn", "2g", 0, 0.5, 0.6319], ["Ga", "1c", 0.5, 0.5, 0.5], ["Si", "1d", 0, 0, 0.5], ["Si", "2g", 0, 0.5, 0.8725]], "relaxed_in": "r²SCAN", "starting_structure": "a calculated one from the Alexandria database"}, "values": {"energy_to_exchange_two_nearby_atoms_eV": 0.0}, "ground_state": {"method": "r²SCAN", "program": "dft", "energy_above_hull_meV_per_atom": 33, "magnetic_order": "none"}, "notes_on_the_results": {"notes": ["The cheapest pair that stays exchanged is Si1–Zn3 (2.62 Å), whose exchange takes 0.00 eV.", "The mean distance to the atoms that were nearest to each site goes from 2.62 to 2.66 Å with Zn on Si1's site (3 Zn and 1 Si) and from 2.61 to 2.58 Å with Si on Zn3's site (2 Ga, 1 Zn and 2 Si).", "A learned potential (PET-OMat) gave DFT its first guesses, and found no other low minimum by pushing the atoms around this pair, leaving aside any in which it goes back. Also relaxed: Ga–Si1 (3.12 Å), 0.04 eV higher; Ga–Zn3 (2.62 Å), 0.09 eV higher; Si2–Zn3 (2.56 Å), 0.18 eV higher; Ga–Zn2 (5.33 Å), 0.20 eV higher; Ga–Zn1 (6.18 Å), 0.22 eV higher; Ga–Si2 (4.54 Å), 0.27 eV higher; Si1–Zn2 (6.18 Å), 0.40 eV higher; Si1–Zn1 (5.33 Å), 0.48 eV higher; Si2–Zn2 (2.59 Å), 0.65 eV higher; Si2–Zn1 (2.59 Å), 0.66 eV higher; Ba–Si1 (5.64 Å), 4.02 eV higher; Ba–Zn2 (5.58 Å) from its first guess, 4.08 eV higher; and 4 more. Part of that comparison is only on the relaxation's coarser k-points. Ba–Zn3 (3.39 Å), Ba–Zn2 (3.42 Å), Ba–Si1 (3.50 Å), Ba–Zn1 (3.42 Å) and Ba–Si2 (3.36 Å) don't count, since on relaxing one of the two atoms goes back to its own site. A further pair was relaxed only with that potential, which puts Ba–Ga (3.50 Å) higher, though it can misrank them."]}, "run_times": {"this_property": ["The learned potential PET-OMat, relaxations of a supercell with an antisite pair, 2 runs (50 atoms): 61 s (5 defect positions) and 71 s (17 defect positions) on 16 vCPUs (AMD EPYC).", "r²SCAN relaxation in a fixed cell, 24 runs (50 atoms, 18 k-points): from 32 s (4 steps) to 4.9 min (27 steps) on 16 vCPUs, summing to 33 min.", "r²SCAN single point, 2 runs (10 atoms): 16 s (90 k-points) and 1.7 min (720 k-points) on 4 vCPUs (Intel Xeon).", "r²SCAN single point, 6 runs (50 atoms, 144 k-points): 3.4 to 5.5 min each on 16 vCPUs (Intel Xeon), summing to 26 min.", "Together these used 16 vCPU-hours.", "Its runs, timed or not, include those on the perfect crystal."]}}